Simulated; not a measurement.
{"formula": "Nb2Ir2GaSb", "space_group": "I-42d", "property": "infrared spectrum", "method": {"name": "r²SCAN, from the harmonic vibrations at Γ and the Born charges", "program": "dft", "known_error": "In our tests of r²SCAN on 200 measured infrared and Raman lines of 41 crystals, half of the frequencies were within 1.6% and nine in ten within 7%, soft ones worst, but no intensity was compared with a measurement."}, "notes": ["By symmetry, the optical modes are 2A1 + 4B1, seen in Raman spectra alone; 4B2 + 10E, seen in both Raman and infrared spectra; and 3A2, seen in neither.", "Only a few kinds of bond are examined in naming a mode's motion, so it may also stretch others.", "The lines are at their harmonic, transverse frequencies. Stability away from Γ wasn't calculated. Intensities are areas, averaged over directions and for a mole of the formula as it's written. A relative one has the largest as 100, and is null where symmetry forbids the line. Brackets give the direction of the field that is absorbed. Only the main shares of the kinetic energy are given.", "The values leave out spin–orbit coupling.", "The remaining notes are on the crystal's structure and ground state.", "In an intermetallic compound, boride, carbide or silicide of a transition metal, the gap in r²SCAN can be too wide as well as too narrow."], "values": {"infrared_active_lines": 14, "strongest_line_cm-1": 203, "its_intensity_km_per_mol": 1626, "total_intensity_km_per_mol": 2672, "highest_polar_longitudinal_frequency_cm-1": 263, "lines": [{"frequency_cm-1": 106, "symmetry": "E (⊥ c)", "relative_intensity": 0, "raman_active": true, "kinetic_energy": "Ir 66%, Sb 31%"}, {"frequency_cm-1": 111, "symmetry": "E (⊥ c)", "relative_intensity": 0, "raman_active": true, "kinetic_energy": "Ir 74%"}, {"frequency_cm-1": 126, "symmetry": "B1", "relative_intensity": null, "raman_active": true, "kinetic_energy": "Sb 49%, Ir 32%, Nb 17%"}, {"frequency_cm-1": 138, "symmetry": "B2 (∥ c)", "relative_intensity": 0, "raman_active": true, "kinetic_energy": "Ir 65%, Sb 26%"}, {"frequency_cm-1": 139, "symmetry": "E (⊥ c)", "relative_intensity": 0, "raman_active": true, "kinetic_energy": "Ga 39%, Nb 29%, Sb 23%"}, {"frequency_cm-1": 144, "symmetry": "A2", "relative_intensity": null, "raman_active": false, "kinetic_energy": "Ir 100%"}, {"frequency_cm-1": 145, "symmetry": "A1", "relative_intensity": null, "raman_active": true, "kinetic_energy": "Ir 99%"}, {"frequency_cm-1": 152, "symmetry": "E (⊥ c)", "relative_intensity": 0, "raman_active": true, "kinetic_energy": "Nb 44%, Ga 40%"}, {"frequency_cm-1": 153, "symmetry": "B1", "relative_intensity": null, "raman_active": true, "kinetic_energy": "Ga 52%, Ir 32%, Nb 16%"}, {"frequency_cm-1": 166, "symmetry": "E (⊥ c)", "relative_intensity": 0, "raman_active": true, "kinetic_energy": "Sb 35%, Nb 35%, Ir 23%", "motion": "stretches Ir–Sb"}, {"frequency_cm-1": 178, "symmetry": "A2", "relative_intensity": null, "raman_active": false, "kinetic_energy": "Ir 93%"}, {"frequency_cm-1": 188, "symmetry": "E (⊥ c)", "relative_intensity": 2, "raman_active": true, "kinetic_energy": "Ga 49%, Sb 24%, Nb 18%"}, {"frequency_cm-1": 192, "symmetry": "B2 (∥ c)", "relative_intensity": 14, "raman_active": true, "kinetic_energy": "Ga 74%, Ir 24%"}, {"frequency_cm-1": 193, "symmetry": "B2 (∥ c)", "relative_intensity": 6, "raman_active": true, "kinetic_energy": "Sb 43%, Nb 37%, Ir 19%", "motion": "stretches Ir–Sb"}, {"frequency_cm-1": 200, "symmetry": "B1", "relative_intensity": null, "raman_active": true, "kinetic_energy": "Ir 37%, Sb 36%, Ga 27%", "motion": "stretches Ir–Sb"}, {"frequency_cm-1": 203, "symmetry": "E (⊥ c)", "relative_intensity": 100, "raman_active": true, "kinetic_energy": "Nb 55%, Ir 39%"}, {"frequency_cm-1": 212, "symmetry": "B2 (∥ c)", "relative_intensity": 33, "raman_active": true, "kinetic_energy": "Ir 41%, Nb 38%", "motion": "stretches Ir–Sb"}, {"frequency_cm-1": 213, "symmetry": "A1", "relative_intensity": null, "raman_active": true, "kinetic_energy": "Nb 99%"}, {"frequency_cm-1": 214, "symmetry": "A2", "relative_intensity": null, "raman_active": false, "kinetic_energy": "Nb 93%"}, {"frequency_cm-1": 224, "symmetry": "E (⊥ c)", "relative_intensity": 1, "raman_active": true, "kinetic_energy": "Nb 55%, Ga 28%"}, {"frequency_cm-1": 250, "symmetry": "B1", "relative_intensity": null, "raman_active": true, "kinetic_energy": "Nb 68%, Ga 18%"}, {"frequency_cm-1": 251, "symmetry": "E (⊥ c)", "relative_intensity": 0, "raman_active": true, "kinetic_energy": "Nb 65%, Sb 23%"}, {"frequency_cm-1": 257, "symmetry": "E (⊥ c)", "relative_intensity": 6, "raman_active": true, "kinetic_energy": "Nb 70%, Sb 21%"}]}, "structure": {"cell": {"a": 6.107, "c": 12.198}, "sites": [["Nb", "8c", 0, 0, 0.2445], ["Ir", "8d", 0.2458, 0.25, 0.125], ["Ga", "4a", 0, 0, 0], ["Sb", "4b", 0, 0, 0.5]], "relaxed_in": "r²SCAN", "starting_structure": "a calculated one from the Open Quantum Materials Database"}, "ground_state": {"method": "r²SCAN", "program": "dft", "energy_above_hull_meV_per_atom": 0, "magnetic_order": "none"}, "notes_on_the_results": {"notes": ["The Born charges, as means over directions and each element's atoms, are 4.55 for Nb, −6.23 for Ir, 1.46 for Ga and 1.90 for Sb."]}, "run_times": {"this_property": ["r²SCAN DFPT Γ-point phonons, permittivity and Born charges with their ground state (12 atoms, 200 k-points, further k-points of its own for the field's response): 4.8 min on 16 vCPUs (Intel Xeon)."]}}